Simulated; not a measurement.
{"formula": "AlPS4", "space_group": "P-42c", "property": "second-order optical susceptibility", "method": {"name": "r²SCAN perturbation theory to third order, for the electrons at low frequency with the ions held, on the structure from r²SCAN+rVV10", "program": "The DFT code, with our own scripts for the figures over directions", "known_error": "In our tests on 17 crystals with gaps over 1.5 eV in r²SCAN, a main entry was typically 15% from the one measured with infrared light and at worst 3 times it, in NaNO₂, and small entries were far rougher."}, "notes": ["The response has local fields but no excitons, and keeps r²SCAN's own gap, which is about 3.1 eV on its k-mesh, though a mesh can miss the band edges.", "d is half of χ⁽²⁾, in Voigt's notation with x, y and z along a, b and c. Symmetry, and Kleinman's at low frequency, gives the entries that aren't listed, and all change sign in the inverted crystal.", "A powder's d is Kurtz and Perry's root mean square over orientations, which ignores phase matching. The largest d is a size, without its sign.", "Miller's ratio is the powder's d over the cube of the mean linear susceptibility.", "The remaining notes are on the crystal's structure and ground state.", "The gap in r²SCAN+rVV10 is typically 20 to 30% too narrow, by our tests."], "structure": {"cell": {"a": 5.678, "c": 8.967}, "sites": [["Al", "2a", 0, 0, 0.25], ["P", "2b", 0.5, 0, 0.25], ["S", "8n", 0.2042, 0.2764, 0.6235]], "relaxed_in": "r²SCAN+rVV10", "starting_structure": "a calculated one from the Materials Project"}, "values": {"powder_d_pm_per_V": 6.25, "largest_d_with_pump_and_harmonic_polarised_alike_pm_per_V": 8.54, "light_polarised_for_that_d": "at θ = 55° from z and φ = 45° from x", "d_pm_per_V": {"d14": 7.4}, "refractive_indices_for_light_polarised": {"across c": 2.047, "along c": 2.008}, "miller_ratio_pm_per_V": 0.202}, "ground_state": {"method": "r²SCAN+rVV10", "program": "dft", "energy_above_hull_meV_per_atom": 0, "magnetic_order": "none"}, "run_times": {"this_property": ["r²SCAN DFPT Raman tensors and χ⁽²⁾ with their ground state (12 atoms, 18 k-points, 48-point k-mesh for the density and further k-points of its own for the field's response): 27 s on 16 vCPUs (AMD EPYC)."]}}